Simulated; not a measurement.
{"formula": "La5Ni", "space_group": "Cm", "property": "relaxed structure and formation energy", "method": {"name": "r²SCAN", "program": "dft", "known_error": "On alloys and other crystals with few anions or none in our tests, it missed measured formation enthalpies by 0.05 eV per atom and volumes by 1.5% on average. Its competing phases and elements may have used any of our builds. Put on one zero, their energies agreed within 0.13 meV per atom in nine of ten, but about one magnetic run in fifty ended in another state."}, "notes": ["A learned potential took the relaxation's first steps, and DFT finished it. No distortion of lower symmetry was looked for, except any that an order of spins or orbitals brings, so the crystal may be unstable against one.", "The hull is built from a list of measured and predicted phases of these elements, in the same method. Most of those were relaxed by a learned potential and then loosely by DFT, which in a few left the potential's cell as it was.", "In our tests the cohesive energies of 22 transition metals missed by 0.4 eV per atom on average, and a compound carries its elements' errors in proportion.", "The states at the Fermi level are averaged over about 0.1 eV.", "A label such as La1 counts that element's sites, in the structure's order.", "The formation energy is relative to double hcp La and ferromagnetic fcc Ni.", "Our list of phases has no other structure of this formula, so none was compared.", "r²SCAN can give a metal moments that are too large, or that the real one lacks, and can choose the wrong order."], "structure": {"cell": {"a": 12.6, "b": 3.727, "c": 8.961, "beta": 107.02}, "sites": [["La", "2a", 0, 0, 0], ["La", "2a", 0.0638, 0, 0.4239], ["La", "2a", 0.2952, 0, 0.1881], ["La", "2a", 0.3642, 0, 0.619], ["La", "2a", 0.6802, 0, 0.7975], ["Ni", "2a", 0.7329, 0, 0.3947]], "relaxed_in": "r²SCAN", "before_relaxation": {"source": "a calculated one from the Alexandria database", "space_group": "Cm", "cell": {"a": 12.466, "b": 3.712, "c": 8.825, "beta": 107.79}, "sites": [["La", "2a", 0, 0, 0], ["La", "2a", 0.0519, 0, 0.417], ["La", "2a", 0.2878, 0, 0.1705], ["La", "2a", 0.3551, 0, 0.6133], ["La", "2a", 0.6669, 0, 0.7848], ["Ni", "2a", 0.7192, 0, 0.375]]}}, "values": {"formation_energy_eV_per_atom": -0.052, "energy_above_hull_meV_per_atom": 59, "cohesive_energy_eV_per_atom": 4.1, "band_gap_eV": 0.0, "states_at_fermi_level_per_eV_per_atom": 1.0, "unenhanced_sommerfeld_coefficient_mJ_per_K2_per_mol_of_atoms": 2.35, "density_g_per_cm3": 6.22, "volume_Å3_per_atom": 33.53, "magnetic_order": "ferrimagnetic", "kind_of_order_is_decided_in_this_method": true, "net_moment_μB_per_formula_unit": 0.11, "dimensions_of_bonding": 3, "is_polar": true, "nearest_neighbours_Å": {"La–Ni": 2.88, "La–La": 3.61}, "neighbours": {"La1": "11 La at 3.61 to 3.94 Å", "La2": "2 Ni at 2.90 Å (80° apart) and 10 La at 3.65 to 3.93 Å", "La3": "2 Ni at 2.89 Å (80° apart) and 10 La at 3.61 to 3.94 Å", "La4": "2 Ni at 2.88 Å (81° apart) and 11 La at 3.68 to 3.93 Å", "La5": "12 La at 3.68 to 3.90 Å and 1 Ni at 3.86 Å", "Ni": "7 La (6 at 2.88 to 2.90 and 1 at 3.86 Å) and 2 Ni at 3.73 Å"}, "energy_above_that_mixture_meV_per_atom": 59}, "run_times": {"relaxation_and_ground_state": ["The learned potential PET-OMat, first guess at the structure, which DFT may not use (6 atoms): 8 s on 4 vCPUs (AMD EPYC).", "r²SCAN single point, 12 runs (6 atoms): from 22 s (180 k-points, light settings) to 3.2 min (180 k-points, spin-polarised, light settings) on 4 vCPUs (Intel Xeon), summing to 19 min.", "r²SCAN single point (6 atoms, 480 k-points, spin-polarised): 57 s on 16 vCPUs (AMD EPYC).", "r²SCAN relaxation, 2 runs (6 atoms, 8 steps): 27 s (200 k-points) and 74 s (225 k-points, spin-polarised) on 16 vCPUs (AMD EPYC).", "r²SCAN single point with band energies (6 atoms, 480 k-points, bands at 314 k-points, spin-polarised): 77 s on 16 vCPUs (AMD EPYC).", "Together these used 2.3 vCPU-hours."]}}